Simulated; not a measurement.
{"formula": "Rb7O2BrCl2", "space_group": "Imm2", "property": "relaxed structure and formation energy", "method": {"name": "r²SCAN+rVV10", "program": "dft"}, "notes": ["A learned potential took the relaxation's first steps, and DFT finished it. No distortion of lower symmetry was looked for, except any that an order of spins or orbitals brings, so the crystal may be unstable against one.", "The hull is built from a list of measured and predicted phases of these elements, in the same method. Most of those were relaxed by a learned potential and then loosely by DFT, which in a few left the potential's cell as it was.", "A label such as Rb1 counts that element's sites, in the structure's order.", "The formation energy is relative to bcc Rb, O₂ molecules, solid Br₂ and Cl₂ molecules.", "Our list of phases has no other structure of this formula, so none was compared.", "The gap in r²SCAN+rVV10 is typically 20 to 30% too narrow, by our tests."], "values": {"formation_energy_eV_per_atom": -1.587, "energy_above_hull_meV_per_atom": 78, "cohesive_energy_eV_per_atom": 2.89, "band_gap_eV": 1.13, "gap_is_direct": false, "least_direct_gap_eV": 1.24, "density_g_per_cm3": 3.2, "volume_Å3_per_atom": 33.82, "magnetic_order": "none", "dimensions_of_bonding": 3, "is_polar": true, "nearest_neighbours_Å": {"Rb–O": 2.54, "Rb–Cl": 3.22, "Rb–Br": 3.45}, "neighbours": {"Rb1": "2 O at 2.75 Å (157° apart) and 2 Br at 3.52 Å [RbO₂Br₂, with angles of 84, 99 and 157°]", "Rb2": "1 O at 2.54 Å, 1 Cl at 3.22 Å and 2 Br at 3.45 Å [RbOClBr₂, with angles of 87, 102, 112 and 122°]", "Rb3": "1 O at 2.71 Å and 4 Cl (2 at 3.22, 1 at 3.32 and 1 at 3.33 Å) [distorted RbOCl₄ trigonal bipyramid]", "Rb4": "2 O at 2.70 Å (122° apart), 1 Br at 3.64 Å, 2 Rb at 3.65 Å and 2 Cl at 3.70 Å", "O": "5 Rb at 2.54 to 2.75 Å", "Br": "8 Rb (4 at 3.45, 2 at 3.52 and 2 at 3.64 Å)", "Cl": "7 Rb at 3.22 to 3.70 Å"}, "lowest_mixture_of_other_formulas": [{"formula": "Rb3OCl", "space_group": "Pnma", "share_of_atoms": 0.694, "formation_energy_eV_per_atom": -1.596, "structure_is_from": "the Materials Project"}, {"formula": "Rb6OBr4", "space_group": "R-3c", "share_of_atoms": 0.229, "formation_energy_eV_per_atom": -1.77, "structure_is_from": "the Materials Project"}, {"formula": "Rb6OCl4", "space_group": "R-3c", "share_of_atoms": 0.076, "formation_energy_eV_per_atom": -1.976, "structure_is_from": "the Materials Project"}], "energy_above_that_mixture_meV_per_atom": 78}, "structure": {"cell": {"a": 4.736, "b": 25.782, "c": 6.647}, "sites": [["Rb", "2a", 0, 0, 0], ["Rb", "4d", 0, 0.0896, 0.4619], ["Rb", "4d", 0, 0.2087, 0.1315], ["Rb", "4d", 0, 0.3803, 0.3972], ["O", "4d", 0, 0.1045, 0.0837], ["Br", "2b", 0, 0.5, 0.1073], ["Cl", "4d", 0, 0.2065, 0.632]], "relaxed_in": "r²SCAN+rVV10", "before_relaxation": {"source": "a calculated one from the Alexandria database", "space_group": "Imm2", "cell": {"a": 4.947, "b": 25.735, "c": 7.06}, "sites": [["Rb", "2a", 0, 0, 0], ["Rb", "4d", 0, 0.0893, 0.4651], ["Rb", "4d", 0, 0.2107, 0.1416], ["Rb", "4d", 0, 0.3829, 0.4347], ["O", "4d", 0, 0.1042, 0.1067], ["Br", "2b", 0, 0.5, 0.1342], ["Cl", "4d", 0, 0.207, 0.6415]]}}, "notes_on_the_results": {"notes": ["No moments survive from a start with parallel spins.", "The band gap is indirect, from the zone-boundary point k = (0.5, 0.5, 0) to Γ. The least direct gap lies at Γ. Here k is in the reciprocal axes of the conventional cell."], "on_the_method": {"known_error": "On compounds with a large volume per atom in our tests, it missed measured formation enthalpies by 0.06 eV per atom and volumes by 1.7% on average. Its competing phases and elements may have used any of our builds. Put on one zero, their energies agreed within 0.13 meV per atom in nine of ten, but about one magnetic run in fifty ended in another state."}}, "run_times": {"relaxation_and_ground_state": ["The learned potential PET-MAD, first guess at the structure, which DFT may not use (12 atoms): 9 s on 4 vCPUs (AMD EPYC).", "r²SCAN+rVV10 single point, 2 runs (12 atoms): 28 s (25 k-points, spin-polarised) and 29 s (96 k-points) on 4 vCPUs (Intel Xeon).", "r²SCAN+rVV10 relaxation (12 atoms, 25 k-points, 7 steps): 28 s on 4 vCPUs (Intel Xeon).", "r²SCAN+rVV10 single point with band energies (12 atoms, 25 k-points, bands at 59 k-points): 19 s on 16 vCPUs (Intel Xeon).", "r²SCAN+rVV10 single point with band energies, 2 runs (12 atoms, 25 k-points): 20 s (bands at 17 k-points) and 27 s (bands at 26 k-points) on 4 vCPUs (Intel Xeon).", "Together these used 14 vCPU-minutes."]}}